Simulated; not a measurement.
{"formula": "TmI3", "space_group": "C2/m", "property": "relaxed structure and formation energy", "method": {"name": "r²SCAN+rVV10", "program": "our DFT code", "known_error": "On layered crystals in our tests, it missed measured formation enthalpies by 0.08 eV per atom and volumes by 1.9% on average. Its competing phases and elements may have used any of our builds. Put on one zero, their energies agreed within 0.13 meV per atom in nine of ten, but about one magnetic run in fifty ended in another state."}, "notes": ["A learned potential took the relaxation's first steps, and DFT finished it. No distortion of lower symmetry was looked for, except any that an order of spins or orbitals brings, so the crystal may be unstable against one.", "The values with spin–orbit coupling rest on a further run, with no atom moved. All the others leave it out. In our tests on six compounds, our DFT code and VASP differed by 0.01 eV per atom on average in the coupling's effect on the formation energy.", "The hull is built from a list of measured and predicted phases of these elements, in the same method. Most of those were relaxed by a learned potential and then loosely by DFT, which in a few left the potential's cell as it was.", "A label such as I1 counts that element's sites, in the structure's order.", "Tm is calculated as trivalent, with its 4f electrons held in the core, so their moment and levels are left out. Its PAW file is pslibrary's, regenerated with an added f projector that was set by agreement with VASP.", "Holding 4f in the core leaves false steps in formation energy from one lanthanide to the next. The energy above the hull mostly cancels these steps. A frozen 4f shell overstates the lanthanides' contraction. In our r²SCAN tests against measured cells, insulators' volumes were typically 2% too large with Pr or Nd and 1 to 2% too small with Dy to Tm, against 0.5% too large with Y, La or Lu. Tm's empty 4f level may really lie below the conduction band, and narrow the gap.", "The gap in r²SCAN+rVV10 is usually too narrow, unless a real 4f level lies inside it.", "With spin–orbit coupling a gap in r²SCAN+rVV10 is usually too narrow, so it needn't be nearer the real one than the gap without.", "Its values with spin–orbit coupling are our DFT code's without it, plus the changes that VASP finds in r²SCAN, since our DFT code can't add it with our PAW files that hold 4f electrons in the core."], "caution": "Some of these results are doubtful; see the notes after them.", "values": {"formation_energy_eV_per_atom": -1.595, "energy_above_hull_meV_per_atom": 0, "band_gap_eV": 3.08, "gap_is_direct": true, "least_direct_gap_eV": 3.08, "density_g_per_cm3": 5.53, "volume_Å3_per_atom": 41.23, "magnetic_order_without_4f_moments": "none", "formation_energy_with_spin_orbit_eV_per_atom": -1.572, "band_gap_with_spin_orbit_eV": 2.76, "least_direct_gap_with_spin_orbit_eV": 2.94, "dimensions_of_bonding": 2, "is_polar": false, "nearest_neighbours_Å": {"Tm–I": 2.98}, "neighbours": {"Tm": "6 I at 2.98 Å [TmI₆ octahedron]", "I1": "2 Tm at 2.98 Å (91° apart)", "I2": "2 Tm at 2.98 Å (92° apart)"}, "lowest_mixture_of_other_formulas": [{"formula": "Tm2I5", "space_group": "P2_1/m", "share_of_atoms": 0.583, "formation_energy_eV_per_atom": -1.467, "structure_is_by_analogy": true}, {"formula": "TmI4", "space_group": "C2/m", "share_of_atoms": 0.417, "formation_energy_eV_per_atom": -1.207, "structure_is_from": "OQMD"}], "energy_above_that_mixture_meV_per_atom": -237}, "measured": ["Measured on TmI3 (trigonal, R-3): density 5.6 g/cm³.", "Measured on TmI3 (β): formation enthalpy -137.8 kcal/mol (298 K).", "Measured on TmI3 (R-3): formation enthalpy -143.8 kcal/mol (single crystal, 298 K)."], "structure": {"cell": {"a": 7.398, "b": 12.803, "c": 7.385, "beta": 109.41}, "sites": [["Tm", "4g", 0, 0.1666, 0], ["I", "4i", 0.2379, 0, 0.2507], ["I", "8j", 0.2468, 0.1713, 0.7529]], "relaxed_in": "r²SCAN+rVV10", "before_relaxation": {"source": "a calculated one from the Alexandria database", "space_group": "C2/m", "cell": {"a": 7.592, "b": 13.151, "c": 8.039, "beta": 108.08}, "sites": [["Tm", "4g", 0, 0.1665, 0], ["I", "4i", 0.2183, 0, 0.2301], ["I", "8j", 0.2468, 0.1781, 0.7712]]}}, "notes_on_the_results": {"notes": ["Through its 6 I, Tm shares edges with 3 Tm.", "The strongest bonds, judged by their lengths, form layers, and the shortest contact between those is I–I at 4.26 Å.", "The formation energy is relative to hcp Tm (taken without spin, though weak 5d moments would lower that metal by about 25 meV per atom in r²SCAN with 4f frozen) and solid I₂.", "Another structure of this formula, one built by analogy with a form of YI₃, in space group R-3, lies 2 meV per atom below the crystal, which counts as a tie, and has nearly the same volume.", "No moments survive from a start with parallel spins.", "The band gap is direct, at the zone-boundary point k = (0, 1, 0). Here k is in the reciprocal axes of the conventional cell.", "In VASP's r²SCAN, the gap with spin–orbit coupling is 2.79 eV, against 3.11 eV without it. Its band edges weren't searched for again with spin–orbit coupling, so its gap with that may be too wide."]}, "run_times": {"relaxation_and_ground_state": ["The learned potential PET-OMat, first guess at the structure, which DFT may not use (8 atoms): 10 s on 4 vCPUs (AMD EPYC).", "Our DFT code, r²SCAN+rVV10 single point (8 atoms, 3×3×3 k-mesh, spin-polarised): 16 s on 4 vCPUs (Intel Xeon).", "Our DFT code, r²SCAN+rVV10 relaxation, 2 runs (8 atoms, 3×3×3 k-mesh): 10 s (2 steps) and 23 s (7 steps) on 4 vCPUs (Intel Xeon).", "Our DFT code, r²SCAN+rVV10 relaxation (8 atoms, 5×5×5 k-mesh, 2 steps): 10 s on 16 vCPUs (Intel Xeon).", "Our DFT code, r²SCAN+rVV10 single point with band energies (8 atoms, 3×3×3 k-mesh, bands at 77 k-points): 8 s on 16 vCPUs (Intel Xeon).", "Our DFT code, r²SCAN+rVV10 single point with band energies (8 atoms, 3×3×3 k-mesh, bands at 5 k-points): 16 s on 4 vCPUs (Intel Xeon)."]}}